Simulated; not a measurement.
{"formula": "Zn4P6ON12", "space_group": "I-43m", "property": "Seebeck coefficient against doping and temperature", "of": {"carriers": "holes"}, "method": {"name": "Boltzmann equation at a constant relaxation time, on r²SCAN's bands with spin–orbit coupling", "program": "The DFT code and BoltzTraP2 26.3.1"}, "notes": ["BoltzTraP2 interpolated the bands from 66 k-points that symmetry leaves distinct, and misses further points near the edges by about 2 meV.", "Each mass is that of one parabolic band with as many holes and the same conductivity or Seebeck coefficient.", "While one sign of carrier conducts, the coefficient depends on how the relaxation time changes with energy, and not on its length. The second set of values has scattering in proportion to the density of states, which in doped crystals missed measurements by more, nearly always falling short, and sometimes had the wrong sign.", "Doping only moves the Fermi level in the static crystal's bands, which is crude at 10²¹ per cm³. Phonon drag and polarons are left out, and whether the crystal can be so doped or so heated isn't calculated.", "The remaining notes are on the crystal's structure and ground state.", "The gap in r²SCAN is typically 20 to 30% too narrow, by our tests."], "caution": "Some of these results are doubtful; see the notes after them.", "structure": {"cell": {"a": 8.023}, "sites": [["Zn", "8c", 0.1483, 0.1483, 0.1483], ["P", "12d", 0.25, 0.5, 0], ["O", "2a", 0, 0, 0], ["N", "24g", 0.1374, 0.1374, 0.4015]], "relaxed_in": "r²SCAN", "starting_structure": "a calculated one from the Materials Project"}, "values": {"net_doping_per_cm3": [1e+18, 1e+19, 1e+20, 1e+21], "seebeck_coefficient_microvolt_per_K": {"300 K": [742, 544, 346, 151], "600 K": [802, 603, 405, 207], "900 K": [833, 635, 437, 238]}, "seebeck_coefficient_with_scattering_by_density_of_states_microvolt_per_K": {"300 K": [709, 511, 315, 132], "600 K": [787, 589, 391, 197], "900 K": [836, 638, 440, 246]}, "conductivity_over_relaxation_time_1e18_per_ohm_m_s": {"300 K": [0.011, 0.11, 1.1, 10], "600 K": [0.0086, 0.086, 0.85, 8.0], "900 K": [0.0071, 0.07, 0.7, 6.7]}, "fermi_level_below_the_valence_band_top_eV": {"300 K": [-0.17, -0.11, -0.05, 0.03], "600 K": [-0.38, -0.27, -0.14, -0.02], "900 K": [-0.62, -0.44, -0.26, -0.07]}, "conductivity_mass_in_electron_masses": {"300 K": [2.5, 2.5, 2.5, 2.8], "600 K": [3.3, 3.3, 3.3, 3.5], "900 K": [4.0, 4.0, 4.0, 4.2]}, "seebeck_mass_in_electron_masses": {"300 K": [6.9, 6.9, 6.8, 6.2], "600 K": [5.4, 5.4, 5.4, 5.1], "900 K": [4.6, 4.6, 4.6, 4.4]}, "highest_power_factor_over_relaxation_time_1e10_W_per_m_K2_s": {"300 K": 24, "600 K": 34, "900 K": 38}, "doping_at_that_power_factor_per_cm3": {"300 K": 7e+20, "600 K": 1e+21, "900 K": 1e+21}, "seebeck_coefficient_at_that_power_factor_microvolt_per_K": {"300 K": 180, "600 K": 207, "900 K": 238}, "gap_of_these_bands_eV": 3.52}, "ground_state": {"method": "r²SCAN", "program": "dft", "energy_above_hull_meV_per_atom": 0, "magnetic_order": "none"}, "notes_on_the_results": {"notes": ["The bands have a gap of 3.52 eV, against a gap of 3.52 eV without spin–orbit coupling.", "Within 0.3 eV of their top, the valence bands have maxima at N (6 valleys), at P (2 valleys, 0.04 eV lower), at H (one valley, 0.17 eV lower) and at Γ (one valley, 0.20 eV lower). Valleys with a barrier of under 15 meV between them count as one.", "The highest power factor is sought among the dopings of 10¹⁷ to 10²¹ per cm³ that give the coefficient the carriers' own sign, and leave the Fermi level within 0.5 eV of the gap. At 600 and 900 K it is still rising at one of those limits."], "on_the_method": {"known_error": "In our only tests with gaps over 1 eV in r²SCAN, on three oxides and TiCoSb, whose gaps reach 2.2 eV, it fell short of all 14 measured coefficients, typically by a third."}}, "run_times": {"this_property": ["r²SCAN+SOC single point with band energies, 2 runs (23 atoms, 32 k-points): 21 s (bands at 16 k-points) and 69 s (bands at 86 k-points) on 16 vCPUs (AMD EPYC).", "BoltzTraP2, band interpolation and Boltzmann transport (23 atoms, 20 bands, 66 irreducible k-points): 9 s on 4 vCPUs (AMD EPYC).", "BoltzTraP2, band interpolation and search for valleys (23 atoms, 20 bands, 66 irreducible k-points): 2 s on 4 vCPUs (AMD EPYC).", "Together these used 25 vCPU-minutes."]}}